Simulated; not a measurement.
{"formula": "Cu3Ag2Al2", "space_group": "C2/m", "property": "Bader charges", "method": {"name": "r²SCAN, with Bader's analysis of the density", "program": "our DFT code", "known_error": "In our tests on over 100 crystals, our DFT code's and VASP's mean charges of an element differed by 0.01 e in the median, and by about 0.3 e at most, in perchlorates, where our DFT code's match a calculation with all the electrons."}, "notes": ["Sites are numbered by element in the order of the structure's list, and are given only where an element's atoms differ by 0.05 e or more.", "A Bader charge is not an oxidation state: in a salt it's usually smaller, and in an alloy it also counts how the atoms share the space.", "Our own script averages the atoms' charges, and gives any maximum of the density on a bond between two like atoms of a non-metal or metalloid to those atoms.", "Electrons between the atoms, as in an electride, count as an atom's unless the density has a maximum there."], "caution": "The crystal's structure or ground state is in some doubt; see the notes after the results.", "values": {"mean_charges_e": {"Cu": -0.49, "Ag": -0.56, "Al": 1.3}, "charges_of_unlike_sites_e": {"Cu1": -0.72, "Cu2": -0.38}, "mean_basin_volumes_Å3": {"Cu": 13.9, "Ag": 18.6, "Al": 9.3}}, "structure": {"cell": {"a": 9.316, "b": 2.971, "c": 7.073, "beta": 94}, "sites": [["Cu", "2a", 0, 0, 0], ["Cu", "4i", 0.2992, 0, 0.8824], ["Ag", "4i", 0.1316, 0, 0.4128], ["Al", "4i", 0.4044, 0, 0.2534]], "relaxed_in": "r²SCAN", "starting_structure": "a calculated one from the Alexandria database"}, "ground_state": {"method": "r²SCAN", "program": "our DFT code", "energy_above_hull_meV_per_atom": 69, "magnetic_order": "none"}, "notes_on_the_results": {"notes": ["The remaining notes are on the crystal's structure and ground state.", "The crystal's relaxation moved far from the starting structure."]}, "run_times": {"this_property": ["Our DFT code, r²SCAN single point with Bader charges (7 atoms, 960 k-points): 13 s on 16 vCPUs (AMD EPYC)."]}}